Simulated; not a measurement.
{"series": "Ions by the loss of F from CF2BrX, in the gas", "what_changes": "the ligand X", "about": "These values are gathered from the members' own records, and the series may have further members that aren't given here. A pair of members is compared in the methods that have both. The methods disagree on it if two put it in opposite orders, each by more than any stated margin, and it's otherwise too close to tell if one is within that margin. Signs are counted likewise. A percentage is null where the mean size is within the margin. Agreement between methods doesn't show that they're right.", "quantities": [{"quantity": "the threshold at 0 K of dissociative attachment, with the electron on what is lost, in eV", "methods_and_checks": ["A threshold is the least energy that an electron has to bring for the parts at rest, with no barrier or resonance calculated, and a negative one means that the step gives out energy. Single points in PySCF, in a triple-zeta basis with diffuse functions (quadruple zeta for CCSD(T)), on ωB97X-D3(BJ) structures, with a shared spin–orbit shift and, unless the value is vertical, zero-point energy. A member may never have been made. Each ion has the lowest form that any start reached. Other isomers weren't searched for, and may lie lower. Thresholds of attachment aren't checked against measurements."], "members": [{"member": "e⁻ + CHF2Br → CHFBr + F⁻ (X = H)", "ωB97M-V": 1.73, "PBE0-D3(BJ)": 1.68, "r²SCAN-D4": 1.61, "B2GP-PLYP-D3(BJ)": 1.58, "CCSD(T)": 1.67}, {"member": "e⁻ + CF2ClBr → CFClBr + F⁻ (X = Cl)", "ωB97M-V": 1.58, "PBE0-D3(BJ)": 1.49, "r²SCAN-D4": 1.44, "B2GP-PLYP-D3(BJ)": 1.4, "CCSD(T)": 1.52}, {"member": "e⁻ + CF2BrI → CFBrI + F⁻ (X = I)", "ωB97M-V": 1.5, "PBE0-D3(BJ)": 1.41, "r²SCAN-D4": 1.36, "B2GP-PLYP-D3(BJ)": 1.32, "CCSD(T)": 1.41}], "agreement": {"margin": 0.05, "all methods": {"on_each_member's_sign": {"agree": 3, "disagree": 0}, "on_each_pair's_order": {"agree": 3, "disagree": 0}}, "PBE0-D3(BJ) against ωB97M-V": {"on_each_member's_sign": {"agree": 3, "disagree": 0}, "on_each_pair's_order": {"agree": 3, "disagree": 0}, "mean_difference": -0.0767, "mean_absolute_difference_as_percent_of_the_mean_size": 4.8, "mean_absolute_difference_in_changes_between_members_as_percent_of_their_mean_size": 17.4}, "r²SCAN-D4 against ωB97M-V": {"on_each_member's_sign": {"agree": 3, "disagree": 0}, "on_each_pair's_order": {"agree": 3, "disagree": 0}, "mean_difference": -0.133, "mean_absolute_difference_as_percent_of_the_mean_size": 8.3, "mean_absolute_difference_in_changes_between_members_as_percent_of_their_mean_size": 8.7}, "B2GP-PLYP-D3(BJ) against ωB97M-V": {"on_each_member's_sign": {"agree": 3, "disagree": 0}, "on_each_pair's_order": {"agree": 3, "disagree": 0}, "mean_difference": -0.17, "mean_absolute_difference_as_percent_of_the_mean_size": 10.6, "mean_absolute_difference_in_changes_between_members_as_percent_of_their_mean_size": 13.0}, "CCSD(T) against ωB97M-V": {"on_each_member's_sign": {"agree": 3, "disagree": 0}, "on_each_pair's_order": {"agree": 3, "disagree": 0}, "mean_difference": -0.07, "mean_absolute_difference_as_percent_of_the_mean_size": 4.4, "mean_absolute_difference_in_changes_between_members_as_percent_of_their_mean_size": 13.0}}}, {"quantity": "the threshold at 0 K of dissociative ionisation, in eV", "methods_and_checks": ["A threshold is the least energy that an electron has to bring for the parts at rest, with no barrier or resonance calculated, and a negative one means that the step gives out energy. Single points in PySCF, in a triple-zeta basis with diffuse functions (quadruple zeta for CCSD(T)), on ωB97X-D3(BJ) structures, with a shared spin–orbit shift and, unless the value is vertical, zero-point energy. A member may never have been made. Each ion has the lowest form that any start reached. Other isomers weren't searched for, and may lie lower. The check that follows covers only the members that are marked as within it. On 16 measured thresholds of dissociative ionisation (of halomethanes, three hydrides and three carbonyls), ωB97M-V is off by a mean of 0.25 eV (2.1%), which passes the limit of 3% that was set beforehand, as do its trends."], "members": [{"member": "e⁻ + CHF2Br → CHFBr⁺ + F + 2 e⁻ (X = H)", "note": "It's within the check.", "ωB97M-V": 13.3, "PBE0-D3(BJ)": 13.28, "r²SCAN-D4": 13.3, "B2GP-PLYP-D3(BJ)": 13.22, "CCSD(T)": 13.32}, {"member": "e⁻ + CF2ClBr → CFClBr⁺ + F + 2 e⁻ (X = Cl)", "note": "It's within the check.", "ωB97M-V": 12.93, "PBE0-D3(BJ)": 12.83, "r²SCAN-D4": 12.85, "B2GP-PLYP-D3(BJ)": 12.82, "CCSD(T)": 12.96}, {"member": "e⁻ + CF2BrI → CFBrI⁺ + F + 2 e⁻ (X = I)", "note": "It's within the check.", "ωB97M-V": 12.62, "PBE0-D3(BJ)": 12.49, "r²SCAN-D4": 12.49, "B2GP-PLYP-D3(BJ)": 12.44, "CCSD(T)": 12.57}], "agreement": {"margin": 0.05, "all methods": {"on_each_member's_sign": {"agree": 3, "disagree": 0}, "on_each_pair's_order": {"agree": 3, "disagree": 0}}, "PBE0-D3(BJ) against ωB97M-V": {"on_each_member's_sign": {"agree": 3, "disagree": 0}, "on_each_pair's_order": {"agree": 3, "disagree": 0}, "mean_difference": -0.0833, "mean_absolute_difference_as_percent_of_the_mean_size": 0.6, "mean_absolute_difference_in_changes_between_members_as_percent_of_their_mean_size": 16.2}, "r²SCAN-D4 against ωB97M-V": {"on_each_member's_sign": {"agree": 3, "disagree": 0}, "on_each_pair's_order": {"agree": 3, "disagree": 0}, "mean_difference": -0.07, "mean_absolute_difference_as_percent_of_the_mean_size": 0.5, "mean_absolute_difference_in_changes_between_members_as_percent_of_their_mean_size": 19.1}, "B2GP-PLYP-D3(BJ) against ωB97M-V": {"on_each_member's_sign": {"agree": 3, "disagree": 0}, "on_each_pair's_order": {"agree": 3, "disagree": 0}, "mean_difference": -0.123, "mean_absolute_difference_as_percent_of_the_mean_size": 1.0, "mean_absolute_difference_in_changes_between_members_as_percent_of_their_mean_size": 14.7}, "CCSD(T) against ωB97M-V": {"on_each_member's_sign": {"agree": 3, "disagree": 0}, "on_each_pair's_order": {"agree": 3, "disagree": 0}, "mean_difference": 0.0, "mean_absolute_difference_as_percent_of_the_mean_size": 0.3, "mean_absolute_difference_in_changes_between_members_as_percent_of_their_mean_size": 11.8}}}, {"quantity": "the threshold at 0 K of dissociative attachment, with the electron on what remains, in eV", "methods_and_checks": ["A threshold is the least energy that an electron has to bring for the parts at rest, with no barrier or resonance calculated, and a negative one means that the step gives out energy. Single points in PySCF, in a triple-zeta basis with diffuse functions (quadruple zeta for CCSD(T)), on ωB97X-D3(BJ) structures, with a shared spin–orbit shift and, unless the value is vertical, zero-point energy. A member may never have been made. Each ion has the lowest form that any start reached. Other isomers weren't searched for, and may lie lower. Thresholds of attachment aren't checked against measurements."], "members": [{"member": "e⁻ + CHF2Br → CHFBr⁻ + F (X = H)", "ωB97M-V": 3.67, "PBE0-D3(BJ)": 3.73, "r²SCAN-D4": 3.71, "B2GP-PLYP-D3(BJ)": 3.65, "CCSD(T)": 3.63}, {"member": "e⁻ + CF2ClBr → CFClBr⁻ + F (X = Cl)", "ωB97M-V": 2.71, "PBE0-D3(BJ)": 2.69, "r²SCAN-D4": 2.61, "B2GP-PLYP-D3(BJ)": 2.63, "CCSD(T)": 2.62}, {"member": "e⁻ + CF2BrI → CFBrI⁻ + F (X = I)", "ωB97M-V": 2.43, "PBE0-D3(BJ)": 2.36, "r²SCAN-D4": 2.26, "B2GP-PLYP-D3(BJ)": 2.33, "CCSD(T)": 2.31}], "agreement": {"margin": 0.05, "all methods": {"on_each_member's_sign": {"agree": 3, "disagree": 0}, "on_each_pair's_order": {"agree": 3, "disagree": 0}}, "PBE0-D3(BJ) against ωB97M-V": {"on_each_member's_sign": {"agree": 3, "disagree": 0}, "on_each_pair's_order": {"agree": 3, "disagree": 0}, "mean_difference": -0.01, "mean_absolute_difference_as_percent_of_the_mean_size": 1.7, "mean_absolute_difference_in_changes_between_members_as_percent_of_their_mean_size": 10.5}, "r²SCAN-D4 against ωB97M-V": {"on_each_member's_sign": {"agree": 3, "disagree": 0}, "on_each_pair's_order": {"agree": 3, "disagree": 0}, "mean_difference": -0.0767, "mean_absolute_difference_as_percent_of_the_mean_size": 3.5, "mean_absolute_difference_in_changes_between_members_as_percent_of_their_mean_size": 16.9}, "B2GP-PLYP-D3(BJ) against ωB97M-V": {"on_each_member's_sign": {"agree": 3, "disagree": 0}, "on_each_pair's_order": {"agree": 3, "disagree": 0}, "mean_difference": -0.0667, "mean_absolute_difference_as_percent_of_the_mean_size": 2.3, "mean_absolute_difference_in_changes_between_members_as_percent_of_their_mean_size": 6.5}, "CCSD(T) against ωB97M-V": {"on_each_member's_sign": {"agree": 3, "disagree": 0}, "on_each_pair's_order": {"agree": 3, "disagree": 0}, "mean_difference": -0.0833, "mean_absolute_difference_as_percent_of_the_mean_size": 2.8, "mean_absolute_difference_in_changes_between_members_as_percent_of_their_mean_size": 6.5}}}]}